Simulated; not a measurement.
{"series": "A molecule breaks one of a surface atom's bonds (the proton's relay: none; the surface: Ge(100)-(2×1), with one Cl on each dimer atom; the site: 1; the bond: to *Ge (a back bond); the atom's end groups: Cl₂; the atom's bonds to the solid: 2; the earlier steps: 1 × Cl₂)", "what_changes": "the etchant", "about": "These values are gathered from the members' own records, and the series may have further members that aren't given here. A pair of members is compared in the methods that have both. The methods disagree on it if two put it in opposite orders, each by more than any stated margin, and it's otherwise too close to tell if one is within that margin. Signs are counted likewise. A percentage is null where the mean size is within the margin. Agreement between methods doesn't show that they're right.", "quantities": [{"quantity": "the barrier from the lowest earlier minimum on the surface to the saddle, in eV", "methods_and_checks": ["Plane-wave PAW DFT on slabs in the DFT code, with no zero-point terms. A learned potential proposed the structures, r²SCAN+rVV10 converged them, and any other method is a single point on those. Where 17 saddles from the same search were set against experiments, mostly for small molecules on silicon and metals, r²SCAN+rVV10's energy from the gas was off by 0.38 eV on average (70% of their mean size), and too low in 16. Against seven measured activation energies of eliminations from silanes, halodisilanes and germanes in the gas, r²SCAN+rVV10 with zero-point terms was off by 0.18 eV on average (8%), and missed our mark on the changes between like reactions (0.28 eV off, or about 100% of their mean size). On those molecules ωB97M-V (7%) and CCSD(T) (5%) met our marks. The highest step of one atom's removal didn't predict the measured activation energies of eight whole etches of Si and SiO₂, and missed our mark. Three of those, all by halogens or their atoms, had a stage for which no path to a stable product was found, and the other five were off by 0.8 eV on average (about 80%). RPBE has no dispersion term, so can put a state that dispersion binds, as it does a large adsorbed molecule, far too high. The methods' agreement is therefore also counted without it. A value “on a cluster” is a hybrid's on the slab, corrected to the named method on a cluster that is cut from it, and so isn't independent of that hybrid's."], "members": [{"member": "Cl₂", "note": "Its own record lists a doubt. A search for the etchant's first reaction there has a record of its own. Its layer is crowded, and the value includes that strain or its relief. Its path was found by leading the etchant in along one line, and a free one may react elsewhere first. Its molecule's second half binds only later, and may well land elsewhere.", "r²SCAN+rVV10": 0.41, "HSE06-D3(BJ)": 0.58, "rev-vdW-DF2": 0.33, "RPBE": 0.83, "ωB97M-V on a cluster": 0.85}, {"member": "HCl", "note": "Its own record lists a doubt. Its layer is crowded, and the value includes that strain or its relief.", "r²SCAN+rVV10": 1.05, "HSE06-D3(BJ)": 1.15, "rev-vdW-DF2": 0.82, "RPBE": 1.11, "ωB97M-V on a cluster": 1.24}], "agreement": {"margin": 0.03, "all methods but RPBE and ωB97M-V on a cluster": {"on_each_member's_sign": {"agree": 2, "disagree": 0}, "on_each_pair's_order": {"agree": 1, "disagree": 0}}, "all methods": {"on_each_member's_sign": {"agree": 2, "disagree": 0}, "on_each_pair's_order": {"agree": 1, "disagree": 0}}, "HSE06-D3(BJ) against r²SCAN+rVV10": {"on_each_member's_sign": {"agree": 2, "disagree": 0}, "on_each_pair's_order": {"agree": 1, "disagree": 0}, "mean_difference": 0.135, "mean_absolute_difference_as_percent_of_the_mean_size": 18.5, "mean_absolute_difference_in_changes_between_members_as_percent_of_their_mean_size": 10.9}, "rev-vdW-DF2 against r²SCAN+rVV10": {"on_each_member's_sign": {"agree": 2, "disagree": 0}, "on_each_pair's_order": {"agree": 1, "disagree": 0}, "mean_difference": -0.155, "mean_absolute_difference_as_percent_of_the_mean_size": 21.2, "mean_absolute_difference_in_changes_between_members_as_percent_of_their_mean_size": 23.4}, "RPBE against r²SCAN+rVV10": {"on_each_member's_sign": {"agree": 2, "disagree": 0}, "on_each_pair's_order": {"agree": 1, "disagree": 0}, "mean_difference": 0.24, "mean_absolute_difference_as_percent_of_the_mean_size": 32.9, "mean_absolute_difference_in_changes_between_members_as_percent_of_their_mean_size": 56.2}, "ωB97M-V on a cluster against r²SCAN+rVV10": {"on_each_member's_sign": {"agree": 2, "disagree": 0}, "on_each_pair's_order": {"agree": 1, "disagree": 0}, "mean_difference": 0.315, "mean_absolute_difference_as_percent_of_the_mean_size": 43.2, "mean_absolute_difference_in_changes_between_members_as_percent_of_their_mean_size": 39.1}}}, {"quantity": "the largest rise on the whole way from the reactants to the products, any desorption included, in eV", "methods_and_checks": ["Plane-wave PAW DFT on slabs in the DFT code, with no zero-point terms. A learned potential proposed the structures, r²SCAN+rVV10 converged them, and any other method is a single point on those. Where 17 saddles from the same search were set against experiments, mostly for small molecules on silicon and metals, r²SCAN+rVV10's energy from the gas was off by 0.38 eV on average (70% of their mean size), and too low in 16. Against seven measured activation energies of eliminations from silanes, halodisilanes and germanes in the gas, r²SCAN+rVV10 with zero-point terms was off by 0.18 eV on average (8%), and missed our mark on the changes between like reactions (0.28 eV off, or about 100% of their mean size). On those molecules ωB97M-V (7%) and CCSD(T) (5%) met our marks. The highest step of one atom's removal didn't predict the measured activation energies of eight whole etches of Si and SiO₂, and missed our mark. Three of those, all by halogens or their atoms, had a stage for which no path to a stable product was found, and the other five were off by 0.8 eV on average (about 80%). RPBE has no dispersion term, so can put a state that dispersion binds, as it does a large adsorbed molecule, far too high. The methods' agreement is therefore also counted without it. A value “on a cluster” is a hybrid's on the slab, corrected to the named method on a cluster that is cut from it, and so isn't independent of that hybrid's."], "members": [{"member": "Cl₂", "note": "Its own record lists a doubt. A search for the etchant's first reaction there has a record of its own. Its layer is crowded, and the value includes that strain or its relief. Its path was found by leading the etchant in along one line, and a free one may react elsewhere first. Its molecule's second half binds only later, and may well land elsewhere.", "r²SCAN+rVV10": 0.41, "HSE06-D3(BJ)": 0.58, "rev-vdW-DF2": 0.33, "RPBE": 0.99, "ωB97M-V on a cluster": 0.85}, {"member": "HCl", "note": "Its own record lists a doubt. Its layer is crowded, and the value includes that strain or its relief.", "r²SCAN+rVV10": 1.05, "HSE06-D3(BJ)": 1.15, "rev-vdW-DF2": 0.82, "RPBE": 1.18, "ωB97M-V on a cluster": 1.24}], "agreement": {"margin": 0.03, "all methods but RPBE and ωB97M-V on a cluster": {"on_each_member's_sign": {"agree": 2, "disagree": 0}, "on_each_pair's_order": {"agree": 1, "disagree": 0}}, "all methods": {"on_each_member's_sign": {"agree": 2, "disagree": 0}, "on_each_pair's_order": {"agree": 1, "disagree": 0}}, "HSE06-D3(BJ) against r²SCAN+rVV10": {"on_each_member's_sign": {"agree": 2, "disagree": 0}, "on_each_pair's_order": {"agree": 1, "disagree": 0}, "mean_difference": 0.135, "mean_absolute_difference_as_percent_of_the_mean_size": 18.5, "mean_absolute_difference_in_changes_between_members_as_percent_of_their_mean_size": 10.9}, "rev-vdW-DF2 against r²SCAN+rVV10": {"on_each_member's_sign": {"agree": 2, "disagree": 0}, "on_each_pair's_order": {"agree": 1, "disagree": 0}, "mean_difference": -0.155, "mean_absolute_difference_as_percent_of_the_mean_size": 21.2, "mean_absolute_difference_in_changes_between_members_as_percent_of_their_mean_size": 23.4}, "RPBE against r²SCAN+rVV10": {"on_each_member's_sign": {"agree": 2, "disagree": 0}, "on_each_pair's_order": {"agree": 1, "disagree": 0}, "mean_difference": 0.355, "mean_absolute_difference_as_percent_of_the_mean_size": 48.6, "mean_absolute_difference_in_changes_between_members_as_percent_of_their_mean_size": 70.3}, "ωB97M-V on a cluster against r²SCAN+rVV10": {"on_each_member's_sign": {"agree": 2, "disagree": 0}, "on_each_pair's_order": {"agree": 1, "disagree": 0}, "mean_difference": 0.315, "mean_absolute_difference_as_percent_of_the_mean_size": 43.2, "mean_absolute_difference_in_changes_between_members_as_percent_of_their_mean_size": 39.1}}}, {"quantity": "the saddle's energy from the gas, in eV", "methods_and_checks": ["Plane-wave PAW DFT on slabs in the DFT code, with no zero-point terms. A learned potential proposed the structures, r²SCAN+rVV10 converged them, and any other method is a single point on those. Where 17 saddles from the same search were set against experiments, mostly for small molecules on silicon and metals, r²SCAN+rVV10's energy from the gas was off by 0.38 eV on average (70% of their mean size), and too low in 16. Against seven measured activation energies of eliminations from silanes, halodisilanes and germanes in the gas, r²SCAN+rVV10 with zero-point terms was off by 0.18 eV on average (8%), and missed our mark on the changes between like reactions (0.28 eV off, or about 100% of their mean size). On those molecules ωB97M-V (7%) and CCSD(T) (5%) met our marks. The highest step of one atom's removal didn't predict the measured activation energies of eight whole etches of Si and SiO₂, and missed our mark. Three of those, all by halogens or their atoms, had a stage for which no path to a stable product was found, and the other five were off by 0.8 eV on average (about 80%). RPBE has no dispersion term, so can put a state that dispersion binds, as it does a large adsorbed molecule, far too high. The methods' agreement is therefore also counted without it. A value “on a cluster” is a hybrid's on the slab, corrected to the named method on a cluster that is cut from it, and so isn't independent of that hybrid's."], "members": [{"member": "Cl₂", "note": "Its own record lists a doubt. A search for the etchant's first reaction there has a record of its own. Its layer is crowded, and the value includes that strain or its relief. Its path was found by leading the etchant in along one line, and a free one may react elsewhere first. Its molecule's second half binds only later, and may well land elsewhere.", "r²SCAN+rVV10": 0.19, "HSE06-D3(BJ)": 0.34, "rev-vdW-DF2": 0.14, "RPBE": 0.99, "ωB97M-V on a cluster": 0.62}, {"member": "HCl", "note": "Its own record lists a doubt. Its layer is crowded, and the value includes that strain or its relief.", "r²SCAN+rVV10": 0.9, "HSE06-D3(BJ)": 0.98, "rev-vdW-DF2": 0.68, "RPBE": 1.18, "ωB97M-V on a cluster": 1.09}], "agreement": {"margin": 0.03, "all methods but RPBE and ωB97M-V on a cluster": {"on_each_member's_sign": {"agree": 2, "disagree": 0}, "on_each_pair's_order": {"agree": 1, "disagree": 0}}, "all methods": {"on_each_member's_sign": {"agree": 2, "disagree": 0}, "on_each_pair's_order": {"agree": 1, "disagree": 0}}, "HSE06-D3(BJ) against r²SCAN+rVV10": {"on_each_member's_sign": {"agree": 2, "disagree": 0}, "on_each_pair's_order": {"agree": 1, "disagree": 0}, "mean_difference": 0.115, "mean_absolute_difference_as_percent_of_the_mean_size": 21.1, "mean_absolute_difference_in_changes_between_members_as_percent_of_their_mean_size": 9.9}, "rev-vdW-DF2 against r²SCAN+rVV10": {"on_each_member's_sign": {"agree": 2, "disagree": 0}, "on_each_pair's_order": {"agree": 1, "disagree": 0}, "mean_difference": -0.135, "mean_absolute_difference_as_percent_of_the_mean_size": 24.8, "mean_absolute_difference_in_changes_between_members_as_percent_of_their_mean_size": 23.9}, "RPBE against r²SCAN+rVV10": {"on_each_member's_sign": {"agree": 2, "disagree": 0}, "on_each_pair's_order": {"agree": 1, "disagree": 0}, "mean_difference": 0.54, "mean_absolute_difference_as_percent_of_the_mean_size": 99.1, "mean_absolute_difference_in_changes_between_members_as_percent_of_their_mean_size": 73.2}, "ωB97M-V on a cluster against r²SCAN+rVV10": {"on_each_member's_sign": {"agree": 2, "disagree": 0}, "on_each_pair's_order": {"agree": 1, "disagree": 0}, "mean_difference": 0.31, "mean_absolute_difference_as_percent_of_the_mean_size": 56.9, "mean_absolute_difference_in_changes_between_members_as_percent_of_their_mean_size": 33.8}}}, {"quantity": "the adsorption energy, in eV", "methods_and_checks": ["Plane-wave PAW DFT on slabs in the DFT code, with no zero-point terms. A learned potential proposed the structures, r²SCAN+rVV10 converged them, and any other method is a single point on those. Where 17 saddles from the same search were set against experiments, mostly for small molecules on silicon and metals, r²SCAN+rVV10's energy from the gas was off by 0.38 eV on average (70% of their mean size), and too low in 16. Against seven measured activation energies of eliminations from silanes, halodisilanes and germanes in the gas, r²SCAN+rVV10 with zero-point terms was off by 0.18 eV on average (8%), and missed our mark on the changes between like reactions (0.28 eV off, or about 100% of their mean size). On those molecules ωB97M-V (7%) and CCSD(T) (5%) met our marks. The highest step of one atom's removal didn't predict the measured activation energies of eight whole etches of Si and SiO₂, and missed our mark. Three of those, all by halogens or their atoms, had a stage for which no path to a stable product was found, and the other five were off by 0.8 eV on average (about 80%). RPBE has no dispersion term, so can put a state that dispersion binds, as it does a large adsorbed molecule, far too high. The methods' agreement is therefore also counted without it. A value “on a cluster” is a hybrid's on the slab, corrected to the named method on a cluster that is cut from it, and so isn't independent of that hybrid's."], "members": [{"member": "Cl₂", "note": "Its own record lists a doubt. A search for the etchant's first reaction there has a record of its own. Its layer is crowded, and the value includes that strain or its relief.", "r²SCAN+rVV10": -0.22, "HSE06-D3(BJ)": -0.24, "rev-vdW-DF2": -0.19, "RPBE": 0.16, "ωB97M-V on a cluster": -0.23}, {"member": "HCl", "note": "Its own record lists a doubt. Its layer is crowded, and the value includes that strain or its relief.", "r²SCAN+rVV10": -0.15, "HSE06-D3(BJ)": -0.17, "rev-vdW-DF2": -0.14, "RPBE": 0.07, "ωB97M-V on a cluster": -0.15}], "agreement": {"margin": 0.03, "all methods but RPBE and ωB97M-V on a cluster": {"on_each_member's_sign": {"agree": 2, "disagree": 0}, "on_each_pair's_order": {"agree": 1, "disagree": 0}}, "all methods": {"on_each_member's_sign": {"agree": 0, "disagree": 2}, "on_each_pair's_order": {"agree": 0, "disagree": 1}}, "HSE06-D3(BJ) against r²SCAN+rVV10": {"on_each_member's_sign": {"agree": 2, "disagree": 0}, "on_each_pair's_order": {"agree": 1, "disagree": 0}, "mean_difference": -0.02, "mean_absolute_difference_as_percent_of_the_mean_size": 10.8, "mean_absolute_difference_in_changes_between_members_as_percent_of_their_mean_size": 0.0}, "rev-vdW-DF2 against r²SCAN+rVV10": {"on_each_member's_sign": {"agree": 2, "disagree": 0}, "on_each_pair's_order": {"agree": 1, "disagree": 0}, "mean_difference": 0.02, "mean_absolute_difference_as_percent_of_the_mean_size": 10.8, "mean_absolute_difference_in_changes_between_members_as_percent_of_their_mean_size": 28.6}, "RPBE against r²SCAN+rVV10": {"on_each_member's_sign": {"agree": 0, "disagree": 2}, "on_each_pair's_order": {"agree": 0, "disagree": 1}, "mean_difference": 0.3, "mean_absolute_difference_as_percent_of_the_mean_size": 162.2, "mean_absolute_difference_in_changes_between_members_as_percent_of_their_mean_size": 228.6}, "ωB97M-V on a cluster against r²SCAN+rVV10": {"on_each_member's_sign": {"agree": 2, "disagree": 0}, "on_each_pair's_order": {"agree": 1, "disagree": 0}, "mean_difference": -0.005, "mean_absolute_difference_as_percent_of_the_mean_size": 2.7, "mean_absolute_difference_in_changes_between_members_as_percent_of_their_mean_size": 14.3}}}, {"quantity": "the reaction energy, in eV", "methods_and_checks": ["Plane-wave PAW DFT on slabs in the DFT code, with no zero-point terms. A learned potential proposed the structures, r²SCAN+rVV10 converged them, and any other method is a single point on those. Where 17 saddles from the same search were set against experiments, mostly for small molecules on silicon and metals, r²SCAN+rVV10's energy from the gas was off by 0.38 eV on average (70% of their mean size), and too low in 16. Against seven measured activation energies of eliminations from silanes, halodisilanes and germanes in the gas, r²SCAN+rVV10 with zero-point terms was off by 0.18 eV on average (8%), and missed our mark on the changes between like reactions (0.28 eV off, or about 100% of their mean size). On those molecules ωB97M-V (7%) and CCSD(T) (5%) met our marks. The highest step of one atom's removal didn't predict the measured activation energies of eight whole etches of Si and SiO₂, and missed our mark. Three of those, all by halogens or their atoms, had a stage for which no path to a stable product was found, and the other five were off by 0.8 eV on average (about 80%). RPBE has no dispersion term, so can put a state that dispersion binds, as it does a large adsorbed molecule, far too high. The methods' agreement is therefore also counted without it. A value “on a cluster” is a hybrid's on the slab, corrected to the named method on a cluster that is cut from it, and so isn't independent of that hybrid's."], "members": [{"member": "Cl₂", "note": "Its own record lists a doubt. A search for the etchant's first reaction there has a record of its own. Its layer is crowded, and the value includes that strain or its relief.", "r²SCAN+rVV10": -2.25, "HSE06-D3(BJ)": -2.1, "rev-vdW-DF2": -2.01, "RPBE": -1.13, "ωB97M-V on a cluster": -2.18}, {"member": "HCl", "note": "Its own record lists a doubt. Its layer is crowded, and the value includes that strain or its relief.", "r²SCAN+rVV10": -0.58, "HSE06-D3(BJ)": -0.51, "rev-vdW-DF2": -0.38, "RPBE": 0.13, "ωB97M-V on a cluster": -0.6}], "agreement": {"margin": 0.03, "all methods but RPBE and ωB97M-V on a cluster": {"on_each_member's_sign": {"agree": 2, "disagree": 0}, "on_each_pair's_order": {"agree": 1, "disagree": 0}}, "all methods": {"on_each_member's_sign": {"agree": 1, "disagree": 1}, "on_each_pair's_order": {"agree": 1, "disagree": 0}}, "HSE06-D3(BJ) against r²SCAN+rVV10": {"on_each_member's_sign": {"agree": 2, "disagree": 0}, "on_each_pair's_order": {"agree": 1, "disagree": 0}, "mean_difference": 0.11, "mean_absolute_difference_as_percent_of_the_mean_size": 7.8, "mean_absolute_difference_in_changes_between_members_as_percent_of_their_mean_size": 4.8}, "rev-vdW-DF2 against r²SCAN+rVV10": {"on_each_member's_sign": {"agree": 2, "disagree": 0}, "on_each_pair's_order": {"agree": 1, "disagree": 0}, "mean_difference": 0.22, "mean_absolute_difference_as_percent_of_the_mean_size": 15.5, "mean_absolute_difference_in_changes_between_members_as_percent_of_their_mean_size": 2.4}, "RPBE against r²SCAN+rVV10": {"on_each_member's_sign": {"agree": 1, "disagree": 1}, "on_each_pair's_order": {"agree": 1, "disagree": 0}, "mean_difference": 0.915, "mean_absolute_difference_as_percent_of_the_mean_size": 64.7, "mean_absolute_difference_in_changes_between_members_as_percent_of_their_mean_size": 24.6}, "ωB97M-V on a cluster against r²SCAN+rVV10": {"on_each_member's_sign": {"agree": 2, "disagree": 0}, "on_each_pair's_order": {"agree": 1, "disagree": 0}, "mean_difference": 0.025, "mean_absolute_difference_as_percent_of_the_mean_size": 3.2, "mean_absolute_difference_in_changes_between_members_as_percent_of_their_mean_size": 5.4}}}]}